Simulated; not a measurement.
{"formula": "Pb2CuPuS5", "space_group": "Cmc2_1", "property": "magnetic ground state among collinear orders", "method": {"name": "r²SCAN", "program": "dft", "known_error": "On compounds of Ce, Yb and the actinides in our tests, it told rightly whether a magnet has a net moment or is an antiferromagnet in 29 of 41, and gave moments to 30 of 43 that have no magnetic order."}, "notes": ["The moments are spins alone, and a site's is that within a sphere whose radius is about 0.4 of its atom's shortest bond.", "A label such as S1 counts that element's sites, in the structure's order.", "The values with spin–orbit coupling rest on a further run, with no atom moved and the spins started along c. All the others leave it out. A small change in an actinide's spin doesn't show that the coupling matters little.", "A partly filled 5f shell has several states in r²SCAN, and a calculation can end in one that is up to 0.1 eV per atom above the lowest, with another gap and another ranking of the magnetic orders.", "The moments on plutonium are the spins alone, without the orbital moment, which opposes the spin and is usually as large or larger. The real moments on plutonium, and their order, may be quite different, or they may vanish.", "r²SCAN puts the filled 5f levels of plutonium too high and the empty ones too low, which can close a gap.", "r²SCAN can give a metal moments that are too large, or that the real one lacks, and can choose the wrong order."], "caution": "Some of these results are doubtful; see the notes after them.", "structure": {"cell": {"a": 3.994, "b": 16.967, "c": 12.495}, "sites": [["Pb", "4a", 0, 0.097, 0], ["Pb", "4a", 0, 0.1195, 0.3367], ["Cu", "4a", 0, 0.4384, 0.2318], ["Pu", "4a", 0, 0.1983, 0.6374], ["S", "4a", 0, 0.0406, 0.646], ["S", "4a", 0, 0.2909, 0.9949], ["S", "4a", 0, 0.3065, 0.2783], ["S", "4a", 0, 0.3546, 0.6599], ["S", "4a", 0, 0.4983, 0.8915]], "relaxed_in": "r²SCAN", "starting_structure": "a calculated one from the Alexandria database"}, "values": {"magnetic_order": "antiferromagnetic", "kind_of_order_is_decided_in_this_method": false, "net_moment_μB_per_formula_unit": 0.0, "site_moments_μB": {"Cu": [0.26, -0.26], "Pu": [3.93, -3.93], "S1": [0.14, -0.14], "S2": [0.1, -0.1], "S3": [0.13, -0.13], "S4": [0.09, -0.09], "S5": [0.06, -0.06]}, "with_spin_orbit": {"sizes_of_spin_moments_μB": {"Cu": 0.23, "Pu": 3.69}}, "without_it_on_the_same_k_points": {"sizes_of_spin_moments_μB": {"Cu": 0.26, "Pu": 3.93}}, "list_of_orders": [{"order": "the ground state's order (spins opposed in none of the Pu–Pu pairs at 3.99 Å, all at 6.80 Å and none at 8.71 Å)", "energy_meV_per_magnetic_atom": -38}, {"order": "spins opposed in none of the Pu–Pu pairs at 3.99 Å, none at 6.80 Å and all at 8.71 Å", "energy_meV_per_magnetic_atom": -38}, {"order": "spins opposed in none of the Pu–Pu pairs at 3.99 Å, all at 6.80 Å and all at 8.71 Å", "energy_meV_per_magnetic_atom": -29}, {"order": "parallel spins", "energy_meV_per_magnetic_atom": 0}, {"order": "spins opposed in all of the Pu–Pu pairs at 3.99 Å, half at 6.80 Å and half at 8.71 Å", "energy_meV_per_magnetic_atom": 34}]}, "ground_state": {"method": "r²SCAN", "program": "dft", "energy_above_hull_meV_per_atom": 65}, "notes_on_the_results": {"notes": ["By their coarse meshes of k-points, the list's energies can be several meV off.", "The magnetic order is undecided, since the lowest states are too close to rank with confidence. One of them has a net moment of 3.2 μB per formula unit, and the values are for another. Spins are parallel out to 3.99 Å, and opposed in all of the Pu–Pu pairs at 6.79 Å and in none at 7.99 Å. The spins form alternating (001) layers, 6.2 Å apart.", "This is the lowest state found from seven collinear starts. The list's distances and energies, per Pu, are from rougher runs with fewer k-points, on the structure relaxed from parallel spins. With the two compared states relaxed and with the full k-points, this state lies 1.4 meV per Pu below the state whose large Pu spins are parallel. The list leaves out further states, from +2.5 up.", "The list's differences are far larger than the final runs', so its states probably have other fillings of the orbitals, and those differences aren't couplings of the spins."]}}